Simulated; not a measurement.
{"formula": "Cu6MgOF11", "space_group": "P1", "property": "orbital make-up of the electronic states", "method": {"name": "r²SCAN+U (U = 3 eV on Cu), with Löwdin's projections of the states", "program": "our DFT code", "known_error": "In our tests on eleven compounds of Cr to Ni, VASP's U, which acts on other orbitals than our DFT code's, gave the d states 1 to 9 points more of the valence edge, in one made the lowest empty state another band's, and moved the d states' centre up by up to 0.4 eV and the anion's p down by up to 0.6 in the five where those were compared, while another choice of orbitals often changes a share by 10 to 60% of itself."}, "notes": ["Our DFT code projects the states on free atoms' orbitals, made orthogonal by Löwdin's method, and our own script averages over energy, so counts and shares are approximate.", "A shell's centre is the mean energy of the middle 80% of its filled states, over all its element's atoms, and its marks are the means around their 10% and 90% points. Its count includes its share of the bonds, so a formally empty shell has one too.", "What a shell has below the lowest energy that is counted, as in the 2s bands of N, O and F, is left out, so its count can be short.", "Energies are from the valence-band top, and states are counted down to −12 eV. A shell may have gaps between its marks, so its centre is a mean and needn't be a level. Weight in a distant band can pull a mark far out, and the centre too.", "The U lowers the filled states of the shell that it acts on and raises the empty ones, so these figures depend on its size.", "The shares of the highest filled and the lowest empty state are means over any states that are degenerate with them. Those within 0.3 eV can differ, since a flatter band nearby can outweigh that state.", "The rest of the states lies in shells that aren't named, such as most elements' outer s, or in no orbital, as between the atoms. Most metals' empty p shells aren't projected on, so their neighbours' counts and shares take in part of that weight.", "The remaining notes are on the crystal's structure and ground state.", "In our tests on five chlorides and bromides, the gap in r²SCAN with a U was up to 1.5 eV too narrow. We have tested no fluoride, whose gap may be several eV too narrow.", "r²SCAN+U can choose the wrong magnetic order, or give one to a crystal that really has none."], "caution": "The crystal's structure or ground state is in some doubt; see the notes after the results.", "structure": {"cell": {"a": 5.193, "b": 5.423, "c": 8.076, "alpha": 93.26, "beta": 91.04, "gamma": 85.28}, "sites": [["Cu", "1a", 0, 0, 0], ["Cu", "1a", 0.0419, 0.7015, 0.6525], ["Cu", "1a", 0.0259, 0.3391, 0.3376], ["Cu", "1a", 0.524, 0.2971, 0.5584], ["Cu", "1a", 0.5109, 0.8345, 0.342], ["Cu", "1a", 0.4927, 0.2291, 0.1589], ["Mg", "1a", 0.5196, 0.841, 0.8296], ["O", "1a", 0.3513, 0.1653, 0.3669], ["F", "1a", 0.1895, -0.0076, 0.7444], ["F", "1a", 0.1249, 0.3039, 0.0874], ["F", "1a", 0.2171, 0.6783, 0.4065], ["F", "1a", 0.3386, 0.8392, 0.0453], ["F", "1a", 0.3718, 0.5393, 0.7366], ["F", "1a", 0.6562, 0.1643, 0.9417], ["F", "1a", 0.7001, 0.8788, 0.6165], ["F", "1a", 0.7042, 0.5215, 0.275], ["F", "1a", 0.8563, 0.7118, 0.9109], ["F", "1a", 0.8005, 0.0087, 0.2496], ["F", "1a", 0.9085, 0.3973, 0.5742]], "relaxed_in": "r²SCAN+U (U = 3 eV on Cu)", "starting_structure": "a calculated one from the Materials Project"}, "values": {"filled_shells": {"Cu 3d": {"electrons_per_atom": 9.3, "centre_eV": -3.89, "lower_mark_eV": -6.7, "upper_mark_eV": -0.8}, "O 2p": {"electrons_per_atom": 5.1, "centre_eV": -4.14, "lower_mark_eV": -7.0, "upper_mark_eV": -1.3}, "F 2p": {"electrons_per_atom": 5.7, "centre_eV": -5.02, "lower_mark_eV": -6.9, "upper_mark_eV": -3.0}}, "shares_within_0.3_eV_of_the_valence_band_top_percent": {"Cu 3d": 80, "O 2p": 9, "F 2p": 6, "the rest": 4}, "shares_within_0.3_eV_of_the_conduction_band_bottom_percent": {"Cu 3d": 75, "F 2p": 14, "O 2p": 7, "the rest": 4}, "shares_of_the_highest_filled_state_percent": {"Cu 3d": 82, "O 2p": 8, "F 2p": 7, "the rest": 4}, "shares_of_the_lowest_empty_state_percent": {"Cu 3d": 75, "F 2p": 12, "O 2p": 9, "the rest": 5}, "other_spins_edge_below_the_valence_band_top_eV": 0.15, "other_spins_edge_above_the_conduction_band_bottom_eV": 0.09, "top_and_bottom_have_opposite_spins": false}, "ground_state": {"method": "r²SCAN+U", "program": "our DFT code", "energy_above_hull_meV_per_atom": 97, "magnetic_order": "ferrimagnetic", "kind_of_order_is_decided_in_this_method": false}, "notes_on_the_results": {"notes": ["The remaining notes are on the crystal's structure and ground state.", "The crystal's relaxation moved far from the starting structure.", "Started from a learned potential's guess instead, DFT relaxes the crystal into another form, with space group P1 and 12.04 Å³ per atom, which is 13 meV per atom lower.", "Another structure of this formula, one from the Materials Project in space group P1 too but with its atoms arranged differently, lies 12 meV per atom below the crystal.", "The magnetic order is undecided, since the lowest states are too close to rank with confidence.", "The electrons with a U may settle in several states, and this is the lowest that a search found in this cell."]}, "run_times": {"this_property": ["Our DFT code, r²SCAN+U single point with density of states (19 atoms, 144 k-points, 847-point k-mesh for the density of states, spin-polarised): 7.5 min on 16 vCPUs (Intel Xeon)."]}}